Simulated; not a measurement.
{"formula": "Y2AgZnAs2O2", "space_group": "P-4m2", "property": "lattice thermal conductivity", "of": {"temperature_K": 600}, "method": {"name": "the phonons' Boltzmann equation with three-phonon, four-phonon and isotope scattering but none by electrons, and wave-like tunnelling between branches, on forces from r²SCAN", "program": "The DFT code, phono3py 4.13 and FourPhonon 1.3, with our own scripts for the force constants", "known_error": "In our tests near 300 K, some in PBEsol, crystals that were too anharmonic for this method or had imaginary modes came out at 0.3 to 4 times the measured value."}, "notes": ["The crystal is taken as perfectly ordered, and any mixing of its elements on one kind of site, as in a solid solution, would usually lower the conductivity, and greatly if their masses differ widely.", "In r²SCAN the crystal has no gap, or one of under 0.1 eV. Heat that electrons carry, which is most of a good metal's, is left out, and so is their scattering of phonons. In our test, InAs, InSb and black phosphorus, whose calculated gaps are under 0.1 eV, came within 13% of their measured conductivities. Cu, TiC and θ-TaN came within 15% of the lattice's part in published calculations that have that scattering, but W was 4 times as high. Al was about 2 to 3.5 times as high as published even without it. TiN, HfN, TaC and NbC, which were checked for their high values, were 4 to 9 times as high as published lattice parts.", "The supercells' electrons are smeared by 0.2 eV, which weakens any anomaly that comes from the Fermi surface.", "Wavevectors q are in the reciprocal axes of the conventional cell."], "caution": "Some of these results are doubtful; see the notes after them.", "structure": {"cell": {"a": 3.917, "c": 9.227}, "sites": [["Y", "2g", 0, 0.5, 0.3817], ["Ag", "1a", 0, 0, 0], ["Zn", "1b", 0.5, 0.5, 0], ["As", "2g", 0, 0.5, 0.8115], ["O", "1c", 0.5, 0.5, 0.5], ["O", "1d", 0, 0, 0.5]], "relaxed_in": "r²SCAN", "starting_structure": "a calculated one from the Open Quantum Materials Database"}, "values": {"conductivity_W_per_m_K": null}, "ground_state": {"method": "r²SCAN", "program": "dft", "energy_above_hull_meV_per_atom": 76, "magnetic_order": "none"}, "notes_on_the_results": {"notes": ["The conductivity isn't settled, since at 600 K the calculated widths of its phonons are on average 12.5% of their frequencies, and we trust this perturbation theory only up to 8%. The fitted force constants give no imaginary phonon.", "The solution itself came to 1.20 W/(m K), as a mean over directions. That and the figures below may be far off, and count as no values. In our tests, crystals that were too anharmonic mostly came out at 0.4 to 0.9 times their measured conductivities, but CuI at 4 times. The force constants were fitted to the forces in 140 randomly displaced supercells, without the long-range forces of Born charges, which need a gap.", "By direction, the solution came to 1.60 W/(m K) in the plane of a and b, and 0.39 along c.", "The heat capacity is 2.27 MJ/(m³ K). In displacements as large as classical thermal motion's, the cubic forces are 26% of the harmonic ones. The strongest bonds set that figure, which says little of a loosely held atom. Over all the modes, most of which carry little heat, the phonons' widths are on average 12.5% of their frequencies. Four-phonon collisions make 15% of the scattering of those that carry the heat.", "Half of the heat is carried by phonons below 183 cm⁻¹, and nine tenths below 473, in a spectrum that reaches 582 and whose widest gap runs from 256 to 333. Half is carried by free paths of over 1.4 nm, in modes that hold 7.3% of the heat capacity. Half is carried by phonons that are faster than 2.5 km/s, and half by those that live longer than 0.45 ps. These medians follow whichever modes still carry the heat, so more scattering can raise them. Those figures are of the mean over directions. In the worst one, half of the heat is carried by modes that hold 0.05% of the heat capacity, and the carriers' velocities have a median component that way of 1.9 km/s, and their lifetimes a median of 13 ps. In the best, those are 5.3%, 2.1 km/s and 0.40 ps.", "By frequency, in steps of 100 cm⁻¹ from zero, the shares of the heat are 38, 13, 4, 14, 24 and 6%. By branch, counted from the lowest at each wavevector, the first 6 carry 10, 10, 10, 2, 4 and 4%, and the other 18 together 60%.", "These are the 8 modes with the largest shares of the heat on this mesh of 1,125 wavevectors, each with its number of equivalent wavevectors, its frequency, speed and lifetime, and their joint share: branch 3 at q = (1/15, 0, 0), ×4, 27 cm⁻¹, 4.3 km/s, 11 ps, 3.5%; branch 3 at q = (0, 0, 1/5), ×2, 28 cm⁻¹, 3.6 km/s, 16 ps, 2.4%; branch 2 at q = (1/15, 0, 0), ×4, 16 cm⁻¹, 2.7 km/s, 17 ps, 2.0%; branch 1 at q = (1/15, 0, 1/5), ×8, 19 cm⁻¹, 1.8 km/s, 15 ps, 1.8%; branch 1 at q = (1/15, 0, 0), ×4, 11 cm⁻¹, 2.0 km/s, 24 ps, 1.7%; branch 3 at q = (1/15, 0, 1/5), ×8, 37 cm⁻¹, 3.5 km/s, 3.2 ps, 1.4%; branch 2 at q = (1/15, 0, 1/5), ×8, 22 cm⁻¹, 2.3 km/s, 6.4 ps, 1.3%; branch 2 at q = (1/15, 1/15, 0), ×4, 19 cm⁻¹, 2.2 km/s, 16 ps, 1.1%. The modes nearest Γ also stand for the longer waves that the mesh misses, so their shares, and those of the lowest frequencies, depend on the mesh. The four-phonon rates are sampled at random, so the lifetime and share of a mode that is scattered mostly that way can be far off.", "It would be 16% higher without four-phonon scattering, the same with one isotope of each element, and 3% lower by relaxation times, which treat every collision as resisting the flow. Tunnelling between modes gives 18% of it, or 0.21 W/(m K), which is left out of the shares of the heat above. Our own correction for the longest sound waves, which phono3py's mesh samples poorly, gives 6% of the conductivity. In grains of 100 nm, whose walls scatter every phonon, it is 1.13 W/(m K), or 94% as much. That includes 0.21 W/(m K) of tunnelling, which was calculated again with the walls' scattering added to the modes' widths. Of the heat in those grains, tunnelling aside, half is carried below 226 cm⁻¹ and nine tenths below 474, and the lowest three branches carry 26%. With tunnelling, the conductivity within such a grain is 1.53 W/(m K) along a, 1.53 along b and 0.33 along c. Tunnelling isn't calculated again for the mean values without four-phonon scattering and with one isotope of each element, but is held at 0.21 W/(m K).", "By the fitted force constants, the lowest optical mode at Γ is 50 cm⁻¹, moving the atoms mostly perpendicular to c, with 47% of its kinetic energy on Y and 29% on Ag; and the lowest mode of the waves that double the cell, at Z, is 32 cm⁻¹, moving the atoms mostly perpendicular to c, with 38% of its kinetic energy on Ag, 23% on Y, 21% on As and 14% on Zn. Under 40 cm⁻¹ the fit can be off by tens of cm⁻¹, and can hide a weak instability. A mode can be low because its atoms are heavy, so these shares needn't show which atom is held most loosely.", "At 600 K its phonons are strongly damped. Heat then also shifts their frequencies, which is left out, and can change the value by a third or more.", "A separate calculation of its harmonic spectrum, by frozen waves, found no imaginary mode at its own wavevectors."]}, "run_times": {"this_property": ["Drawing of randomly displaced supercells: 2 s on 4 vCPUs (AMD EPYC).", "r²SCAN single point, 144 runs: from 14 s (24 atoms, 45 k-points) to 86 s (40 atoms, 42 k-points) on 16 vCPUs (Intel Xeon), summing to 75 min.", "phono3py and FourPhonon, phonon Boltzmann transport with three-phonon scattering and randomly sampled four-phonon processes, after a fit of force constants to given forces (8 atoms, 1,125 three-phonon q-points): 1.9 min on 16 vCPUs (Intel Xeon).", "Together these used 21 vCPU-hours."]}}